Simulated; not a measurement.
{"formula": "MgZnSn2As4", "space_group": "I-4", "property": "piezoelectric response", "method": {"name": "r²SCAN+rVV10, from the Berry phases and stresses of strained cells, the Born charges and the vibrations at Γ, at 0 K, with the response to a field in r²SCAN", "program": "dft", "known_error": "In our tests of r²SCAN on three crystals like wurtzite, d₃₃ was 2 to 20% from the measured one, and a soft crystal's coefficients, or those whose electrons' and atoms' parts largely cancel, can be much further off."}, "notes": ["The coefficients are the independent ones of one domain, in Voigt's notation, with x along a and y in the plane of a and b. e is for a held strain, and d for a free crystal.", "The values leave out spin–orbit coupling."], "caution": "Some of these results are doubtful; see the notes after them.", "structure": {"cell": {"a": 5.942, "c": 11.85}, "sites": [["Mg", "2a", 0, 0, 0], ["Zn", "2c", 0, 0.5, 0.25], ["Sn", "2b", 0, 0, 0.5], ["Sn", "2d", 0, 0.5, 0.75], ["As", "8g", 0.2375, 0.2592, 0.1288]], "relaxed_in": "r²SCAN+rVV10", "starting_structure": "a calculated one from the Open Quantum Materials Database"}, "values": {"largest_longitudinal_e_C_per_m2": 0.02, "largest_longitudinal_d_pC_per_N": 0.2, "largest_shear_d_pC_per_N": 0.8, "size_of_hydrostatic_d_pC_per_N": 0.0, "largest_longitudinal_g_mV_m_per_N": 1.8, "largest_thickness_coupling_k2_percent": 0.0, "largest_shear_thickness_coupling_k2_percent": 0.0, "largest_clamped_film_e31f_C_per_m2": 0.04, "largest_harvesting_figure_GPa": 0.0, "e_C_per_m2": {"e14": 0.03, "e15": 0.02, "e31": 0.0, "e36": -0.02}, "d_pC_per_N": {"d14": 0.6, "d15": 0.4, "d31": 0.0, "d36": -0.6}, "elastic_constants_GPa": {"C11": 83.3, "C12": 47.0, "C13": 47.4, "C33": 86.8, "C44": 39.2, "C66": 38.6, "C16": -0.8}}, "ground_state": {"method": "r²SCAN+rVV10", "program": "dft", "energy_above_hull_meV_per_atom": 8, "magnetic_order": "none"}, "notes_on_the_results": {"notes": ["The longitudinal e is largest in size along (x, y, z) = (−0.27, 0.77, 0.58), at −0.02 C/m². Of that, +0.45 comes from the electrons with the atoms held, and −0.47 from the atoms' shifts.", "A plate's most nearly longitudinal thickness vibration has a coupling k² of under 0.1%, however the plate is cut. A shear thickness vibration's k² is under 0.1% in any cut.", "In a film that its substrate holds in the plane, the transverse coefficient e₃₁,f, which is the charge on its faces for a stretch in the plane, is up to 0.04 C/m² in size, with the film's normal along (x, y, z) = (0.79, 0.00, 0.61). The harvesting figure e₃₁,f²/ε is under 0.1 GPa.", "In size, the largest longitudinal d is 0.2 pC/N, along (x, y, z) = (−0.27, 0.77, 0.58). The largest voltage coefficient g of a plate with electrodes on its faces, which is d over the free crystal's permittivity, both along its normal, is 1.8 mV m/N, along (x, y, z) = (−0.27, 0.77, 0.57). The largest shear coefficient of any cut is 0.8 pC/N in size, with the field along (x, y, z) = (0.29, 0.96, 0.00), and the shear in the plane normal to the field. The crystal isn't polar, so an equal pressure on all sides gives no polarisation.", "No total e here reaches 0.1 C/m², and two programs' values can differ by 0.02 C/m², so e and the figures that follow from it are rough.", "The remaining notes are on the crystal's structure and ground state.", "At its size, the gap in r²SCAN+rVV10 is typically 20 to 40% too narrow, by our tests, and can be under half the real one."]}, "run_times": {"this_property": ["r²SCAN+rVV10 finite-difference Γ-point phonons with their ground state (8 atoms, 200 k-points): 4.0 min on 16 vCPUs (AMD EPYC).", "r²SCAN DFPT permittivity and Born charges with their ground state (8 atoms, 200 k-points, 4,400-point k-mesh for the field's response in a reduced basis): 14 min on 32 vCPUs (AMD EPYC).", "r²SCAN+rVV10 single point with Berry-phase polarisation, 5 runs (8 atoms, 8×8×8 k-mesh): 39 to 70 s each on 16 vCPUs (AMD EPYC), summing to 4.5 min.", "Together these used 9.6 vCPU-hours."]}}